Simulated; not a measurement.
{"formula": "Ta2O5", "space_group": "C2/c", "property": "a dopant's or impurity's charge states, levels and formation energy", "of": {"defect": "W on Ta's site"}, "series": ["Guests on Ta's site in Ta2O5 (C2/c)", "W on Ta's site in different crystals"], "results": {"r²SCAN": {"method": {"name": "r²SCAN supercell at one k-point, searched from several starting structures in PBEsol, corrected for its size, and set against HSE06's band edges, with the energies of the states that are stable or nearly so from a larger supercell of 168 atoms", "program": "VASP 6.6.1 for the supercells and the alignment of the band edges, and our DFT code for the host's permittivities, gap in HSE06 and competing phases, with our own scripts for the search, the relaxations and the size correction", "known_error": "As it's run here, against 33 measured levels of 4d and 5d metals on a site (21 in Si or Ge), this method was 0.18 eV off on average, or 14% of the gap (35% at worst), and mostly too high, where guessing mid-gap is 26% off. Any that it didn't find in the gap (5) count as at its edge. That passed our mark. The tests of the method as it's run here weren't blind: the calculation, and our rules for which values count, were refined after results on those cases had been seen, though nothing was fitted to them. Formation energies were checked only for 8 interstitial 3d metals in Si, and were 0.43 eV (16%) from measured ones on average, and mostly too low.", "formation_energies": "They are VASP's, all lowered by 0.29 eV, which is our DFT code's difference from it on single points at a charge of +1, each with its own elements. That is because VASP's PAW files here are lighter. At a charge of −3 the shifted energy still lies about 0.24 eV below our DFT code's."}, "values": {"host_band_gap_in_HSE06_eV": 4.74, "stable_charges": [1, 0, -1, -2, -3], "transition_levels": [{"charges": "+1/0", "above_valence_band_eV": 3.63, "below_conduction_band_eV": 1.11}, {"charges": "0/-1", "above_valence_band_eV": 4.03, "below_conduction_band_eV": 0.71}, {"charges": "-1/-2", "above_valence_band_eV": 4.24, "below_conduction_band_eV": 0.5}, {"charges": "-2/-3", "above_valence_band_eV": 4.55, "below_conduction_band_eV": 0.19}], "formation_energy_with_fermi_level_at_valence_band_top_eV": {"+1": -2.94, "0": 0.7, "-1": 4.73, "-2": 8.97, "-3": 13.52}, "formation_energy_with_fermi_level_in_mid_gap_eV": -0.56, "growth_for_these_energies": {"favours_the_defect": "most", "chemical_potentials_from_elements_at_0_K_eV": {"W": 0.0, "Ta": -2.79}, "in_equilibrium_with": ["elemental W", "solid Ta₁₂WO₃₃ (structure by analogy)"]}, "unpaired_electrons": {"+1": 0, "0": 1, "-1": 2, "-2": 3, "-3": 2}, "capture_of_a_carrier": {"charge_before": 0, "captures": "hole", "zero_phonon_line_eV": 3.64, "relaxation_energy_eV": 0.82, "mean_phonon_energy_meV": 89, "huang_rhys_factor": 9.1, "classical_barrier_to_nonradiative_capture_eV": 2.43, "emission_peak_if_radiative_eV": 2.82, "emission_width_at_300_K_eV": 0.66}}, "bader_charges": {"method": "Bader's partition of r²SCAN's density in our DFT code, on VASP's structures and spins, in units of e. They are usually much smaller than formal charges.", "by_the_cell's_charge": {"+1": {"guest": 3.17, "atom_that_it_replaces": 3.05, "nearest_neighbours": [{"element": "O", "count": 6, "mean_charge": -1.17, "in_the_perfect_crystal": -1.23}]}, "0": {"guest": 2.9, "atom_that_it_replaces": 3.05, "nearest_neighbours": [{"element": "O", "count": 6, "mean_charge": -1.2, "in_the_perfect_crystal": -1.23}]}, "−1": {"guest": 2.67, "atom_that_it_replaces": 3.05, "nearest_neighbours": [{"element": "O", "count": 6, "mean_charge": -1.21, "in_the_perfect_crystal": -1.23}]}, "−2": {"guest": 2.41, "atom_that_it_replaces": 3.05, "nearest_neighbours": [{"element": "O", "count": 6, "mean_charge": -1.22, "in_the_perfect_crystal": -1.23}]}, "−3": {"guest": 2.26, "atom_that_it_replaces": 3.05, "nearest_neighbours": [{"element": "O", "count": 6, "mean_charge": -1.21, "in_the_perfect_crystal": -1.23}]}}}, "second_code": {"method": "Our DFT code repeated the stable states in r²SCAN as single points on VASP's structures and spins, with its own PAW files and its own energies of the elements. It then searched each for a lower electronic state, with the spin free and the atoms held. The structures, the band edges, any change in a larger supercell and any hydrogen-like estimate are taken from the first calculation, so those aren't checked.", "levels_above_valence_band": {"(+1/0)": {"VASP_eV": 3.63, "dft_eV": 3.73, "difference_as_percent_of_the_gap": 2.0}, "(0/−1)": {"VASP_eV": 4.03, "dft_eV": 4.1, "difference_as_percent_of_the_gap": 1.5}, "(−1/−2)": {"VASP_eV": 4.24, "dft_eV": 4.29, "difference_as_percent_of_the_gap": 1.1}, "(−2/−3)": {"VASP_eV": 4.55, "dft_eV": 4.57, "difference_as_percent_of_the_gap": 0.5}}, "formation_energy_from_the_elements_in_mid_gap": {"dft_eV": 2.22, "difference_as_percent": -11.4}, "search_by_charge": {"+1": "It found no state more than 0.05 eV lower.", "0": "It found no state more than 0.05 eV lower.", "−1": "It found no state more than 0.05 eV lower.", "−2": "It found no state more than 0.05 eV lower.", "−3": "It found no state more than 0.05 eV lower."}}, "g0w0": {"method": "Our DFT code ran G₀W₀ from r²SCAN, without spin–orbit coupling, on the host's own cell, with a k-mesh of 3×3×3, and on the defect's closed shells, with the supercell's 70 sites and one k-point. A closed shell's quasiparticle gives the level with the atoms held, and our own code corrects that for the cell's size, taking its charge as a point. VASP's energy of the relaxation that follows is added where an electron leaves, and subtracted where one arrives. A level that takes several electrons at once is the mean of its steps. These levels weren't converged in the cell's size or checked against measurements, and a d or f level can depend strongly on the functional from which G₀W₀ starts.", "host's_gap_eV": 4.9, "levels": {"(+1/0)": {"r²SCAN's_level_as_percent_of_HSE06's_gap": 77, "G₀W₀'s_level_above_its_valence_band_eV": 3.74, "as_percent_of_its_gap": 76, "steps": [{"from_charge": 1, "to_charge": 0, "G₀W₀'s_level_with_the_atoms_held_eV": 4.37, "r²SCAN's_relaxation_energy_eV": 0.63}]}}}}, "HSE06": {"method": {"name": "HSE06 supercell at one k-point, with the atoms relaxed from where r²SCAN left them after a search in PBEsol, and corrected for its size, with r²SCAN's changes of energy in a larger supercell of 168 atoms", "program": "Our DFT code, after the semilocal runs in VASP 6.6.1, with our own scripts for the search, the relaxations and the size correction", "known_error": "As it's run here, against 33 measured levels of 4d and 5d metals on a site (21 in Si or Ge), this method was 0.12 eV off on average, or 10% of the gap (32% at worst), and mostly too high, where guessing mid-gap is 26% off. Any that it didn't find in the gap (6) count as at its edge. That passed our mark. The tests of the method as it's run here weren't blind: the calculation, and our rules for which values count, were refined after results on those cases had been seen, though nothing was fitted to them."}, "values": {"host_band_gap_eV": 4.75, "stable_charges": [1, 0, -1, -2, -3], "transition_levels": [{"charges": "+1/0", "above_valence_band_eV": 3.67, "below_conduction_band_eV": 1.08}, {"charges": "0/-1", "above_valence_band_eV": 4.14, "below_conduction_band_eV": 0.61}, {"charges": "-1/-2", "above_valence_band_eV": 4.37, "below_conduction_band_eV": 0.38}, {"charges": "-2/-3", "above_valence_band_eV": 4.66, "below_conduction_band_eV": 0.09}], "capture_of_a_carrier": {"charge_before": 0, "captures": "hole", "zero_phonon_line_eV": 3.67, "relaxation_energy_eV": 0.97, "mean_phonon_energy_meV": 91, "huang_rhys_factor": 10.6, "classical_barrier_to_nonradiative_capture_eV": 1.89, "emission_peak_if_radiative_eV": 2.7, "emission_width_at_300_K_eV": 0.72}}}, "DD-RSH-CAM": {"method": {"name": "DD-RSH-CAM supercell at one k-point, with the atoms relaxed from where r²SCAN left them after a search in PBEsol, and corrected for its size, with r²SCAN's changes of energy in a larger supercell of 168 atoms", "program": "Our DFT code, after the semilocal runs in VASP 6.6.1, with our own scripts for the search, the relaxations and the size correction", "known_error": "As it's run here, against 31 measured levels of 4d and 5d metals on a site (21 in Si or Ge), this method was 0.17 eV off on average, or 13% of the gap (32% at worst), and mostly too high, where guessing mid-gap is 25% off. Any that it didn't find in the gap (6) count as at its edge. That passed our mark. It gave no value for 2 more. The tests of the method as it's run here weren't blind: the calculation, and our rules for which values count, were refined after results on those cases had been seen, though nothing was fitted to them."}, "values": {"host_band_gap_eV": 5.64, "stable_charges": [1, 0, -1, -2, -3], "transition_levels": [{"charges": "+1/0", "above_valence_band_eV": 4.14, "below_conduction_band_eV": 1.5}, {"charges": "0/-1", "above_valence_band_eV": 4.65, "below_conduction_band_eV": 1.0}, {"charges": "-1/-2", "above_valence_band_eV": 4.9, "below_conduction_band_eV": 0.75}, {"charges": "-2/-3", "above_valence_band_eV": 5.34, "below_conduction_band_eV": 0.3}], "capture_of_a_carrier": {"charge_before": 0, "captures": "hole", "zero_phonon_line_eV": 4.14, "relaxation_energy_eV": 1.09, "mean_phonon_energy_meV": 93, "huang_rhys_factor": 11.7, "classical_barrier_to_nonradiative_capture_eV": 2.12, "emission_peak_if_radiative_eV": 3.05, "emission_width_at_300_K_eV": 0.77}}}}, "formation_energy_from_the_elements_in_mid_gap": {"about": "The guest comes from its element at 0 K, and any atom that it replaces returns to its own, so no compound limits their chemical potentials. The Fermi level is in the middle of HSE06's gap, and each method has its own lowest charge there. The elements have r²SCAN's structures and magnetic orders in each method, but for weak moments and moves worth under 0.05 eV, and any change that r²SCAN found in a larger supercell is added in each. Unless it's noted otherwise, the r²SCAN and rev-vdW-DF2 values are VASP's, shifted by our DFT code's difference from it on single points in r²SCAN. The HSE06 value comes from the same code and supercells as its levels, with no dispersion forces. The rev-vdW-DF2 value comes from single points in VASP on r²SCAN's structures and spins, at each charge within 0.5 eV of the lowest in r²SCAN. HSE06's and rev-vdW-DF2's formation energies haven't been checked against measurements. HSE06's value rests on elemental Ta and W, and a hybrid is poorly suited to a metal with partly filled d bands. The shift of VASP's values is 0.29 eV downwards.", "r²SCAN": {"program": "VASP, shifted towards our DFT code", "charge": 1, "energy_eV": 2.22}, "HSE06": {"program": "our DFT code", "charge": 1, "energy_eV": 2.39, "by_charge_with_fermi_level_at_valence_band_top_eV": {"+1": 0.01, "0": 3.68, "−1": 7.83, "−2": 12.2, "−3": 16.86}}, "rev-vdW-DF2": {"program": "VASP, shifted towards our DFT code", "charge": 1, "energy_eV": 1.99}, "agreement": {"on_the_sign": "they agree", "spread_eV": 0.4, "spread_as_percent_of_the_mean_size": 18}}, "explaining_quantities": {"about": "These are for the first supercell, and the charges that came out stable, except those whose energy is only an estimate. Each functional relaxes from the last one's structure, and stops once it's predicted to gain under 8 meV more (16 in r²SCAN, after its first step), so distances may be a few hundredths of an Å off its own minimum, or still the last one's. One k-point can split bonds that should be equal, by as much as 6% for a soft centre in a narrow gap, and so a splitting of that size doesn't show a real distortion. A guest's move off its site may be false too. Orbitals are Kohn–Sham ones at the supercell's one k-point, which misses the band edges, and count from that functional's own valence-band top with no correction for the cell's charge, so they aren't transition levels. The nearest atoms needn't all be bonded.", "host_band_edges_on_r²SCAN's_structure_with_the_mean_potentials_aligned": {"r²SCAN": {"valence_band_top_eV": 0.0, "conduction_band_bottom_eV": 3.63}, "HSE06": {"valence_band_top_eV": -0.72, "conduction_band_bottom_eV": 4.02}}, "host_static_permittivity_in_r²SCAN_principal_values": [20.1, 29.1, 47.3], "r²SCAN": {"moments_and_shares": "within VASP's atomic spheres", "nearest_atoms_of_the_replaced_atom_Å": {"O": [1.84, 1.91, 1.99, 1.99, 2.13, 2.16]}, "by_charge": {"+1": {"no_atom_moved_in_this_functional": true, "nearest_atoms_Å": {"O": [1.77, 1.84, 1.92, 1.93, 2.09, 2.11]}, "guest_off_its_site_Å": 0.02, "largest_move_of_a_host_atom_Å": 0.09, "the_cell's_moment_μB": 0, "highest_filled_orbital": {"eV": -0.13, "percent_on_the_guest": 0}, "lowest_empty_orbital": {"eV": 3.19, "percent_on_the_guest": 51}}, "0": {"nearest_atoms_Å": {"O": [1.77, 1.92, 1.96, 2.02, 2.09, 2.1]}, "guest_off_its_site_Å": 0.05, "largest_move_of_a_host_atom_Å": 0.08, "the_cell's_moment_μB": 1, "moment_on_the_guest_μB": 0.72, "highest_filled_orbital": {"eV": 2.69, "percent_on_the_guest": 63}, "lowest_empty_orbital": {"eV": 3.42, "percent_on_the_guest": 44}}, "-1": {"nearest_atoms_Å": {"O": [1.85, 1.94, 1.96, 2.04, 2.1, 2.12]}, "guest_off_its_site_Å": 0.07, "largest_move_of_a_host_atom_Å": 0.06, "the_cell's_moment_μB": 2, "moment_on_the_guest_μB": 1.28, "highest_filled_orbital": {"eV": 3.07, "percent_on_the_guest": 55}, "lowest_empty_orbital": {"eV": 3.51, "percent_on_the_guest": 40}}, "-2": {"nearest_atoms_Å": {"O": [1.94, 1.97, 1.99, 2.08, 2.11, 2.13]}, "guest_off_its_site_Å": 0.12, "largest_move_of_a_host_atom_Å": 0.11, "the_cell's_moment_μB": 3, "moment_on_the_guest_μB": 1.89, "highest_filled_orbital": {"eV": 3.2, "percent_on_the_guest": 55}, "lowest_empty_orbital": {"eV": 3.74, "percent_on_the_guest": 1}}, "-3": {"nearest_atoms_Å": {"O": [1.97, 1.99, 2.04, 2.04, 2.07, 2.12]}, "guest_off_its_site_Å": 0.29, "largest_move_of_a_host_atom_Å": 0.28, "the_cell's_moment_μB": 2, "moment_on_the_guest_μB": 1.29, "highest_filled_orbital": {"eV": 3.24, "percent_on_the_guest": 51}, "lowest_empty_orbital": {"eV": 3.72, "percent_on_the_guest": 1}}}}, "HSE06": {"moments_and_shares": "Hirshfeld's and Voronoi's, in our DFT code", "nearest_atoms_of_the_replaced_atom_Å": {"O": [1.83, 1.91, 1.98, 1.99, 2.12, 2.15]}, "by_charge": {"+1": {"nearest_atoms_Å": {"O": [1.75, 1.82, 1.9, 1.92, 2.08, 2.1]}, "guest_off_its_site_Å": 0.02, "largest_move_of_a_host_atom_Å": 0.11, "the_cell's_moment_μB": 0, "highest_filled_orbital": {"eV": -0.12, "percent_on_the_guest": 0}, "lowest_empty_orbital": {"eV": 4.47, "percent_on_the_guest": 33}}, "0": {"nearest_atoms_Å": {"O": [1.76, 1.92, 1.96, 2.04, 2.1, 2.1]}, "guest_off_its_site_Å": 0.04, "largest_move_of_a_host_atom_Å": 0.08, "the_cell's_moment_μB": 1, "moment_on_the_guest_μB": 0.71, "highest_filled_orbital": {"eV": 2.89, "percent_on_the_guest": 52}, "lowest_empty_orbital": {"eV": 4.67, "percent_on_the_guest": 27}}, "-1": {"nearest_atoms_Å": {"O": [1.87, 1.96, 1.98, 2.06, 2.11, 2.12]}, "guest_off_its_site_Å": 0.09, "largest_move_of_a_host_atom_Å": 0.07, "the_cell's_moment_μB": 2, "moment_on_the_guest_μB": 1.35, "highest_filled_orbital": {"eV": 3.31, "percent_on_the_guest": 50}, "lowest_empty_orbital": {"eV": 4.67, "percent_on_the_guest": 26}}, "-2": {"nearest_atoms_Å": {"O": [1.96, 1.98, 2.01, 2.11, 2.11, 2.14]}, "guest_off_its_site_Å": 0.13, "largest_move_of_a_host_atom_Å": 0.12, "the_cell's_moment_μB": 3, "moment_on_the_guest_μB": 1.95, "highest_filled_orbital": {"eV": 3.62, "percent_on_the_guest": 50}, "lowest_empty_orbital": {"eV": 4.87, "percent_on_the_guest": 1}}, "-3": {"nearest_atoms_Å": {"O": [1.98, 2.01, 2.05, 2.06, 2.11, 2.11]}, "guest_off_its_site_Å": 0.3, "largest_move_of_a_host_atom_Å": 0.3, "the_cell's_moment_μB": 2, "moment_on_the_guest_μB": 1.4, "highest_filled_orbital": {"eV": 3.67, "percent_on_the_guest": 49}, "lowest_empty_orbital": {"eV": 4.85, "percent_on_the_guest": 0}}}}, "DD-RSH-CAM": {"moments_and_shares": "Hirshfeld's and Voronoi's, in our DFT code", "nearest_atoms_of_the_replaced_atom_Å": {"O": [1.82, 1.9, 1.98, 1.99, 2.12, 2.14]}, "by_charge": {"+1": {"nearest_atoms_Å": {"O": [1.74, 1.81, 1.89, 1.91, 2.08, 2.09]}, "guest_off_its_site_Å": 0.02, "largest_move_of_a_host_atom_Å": 0.12, "the_cell's_moment_μB": 0, "highest_filled_orbital": {"eV": -0.13, "percent_on_the_guest": 0}, "lowest_empty_orbital": {"eV": 5.38, "percent_on_the_guest": 32}}, "0": {"nearest_atoms_Å": {"O": [1.75, 1.92, 1.95, 2.04, 2.09, 2.1]}, "guest_off_its_site_Å": 0.05, "largest_move_of_a_host_atom_Å": 0.08, "the_cell's_moment_μB": 1, "moment_on_the_guest_μB": 0.74, "highest_filled_orbital": {"eV": 2.85, "percent_on_the_guest": 54}, "lowest_empty_orbital": {"eV": 5.55, "percent_on_the_guest": 27}}, "-1": {"nearest_atoms_Å": {"O": [1.87, 1.96, 1.99, 2.08, 2.12, 2.12]}, "guest_off_its_site_Å": 0.09, "largest_move_of_a_host_atom_Å": 0.07, "the_cell's_moment_μB": 2, "moment_on_the_guest_μB": 1.43, "highest_filled_orbital": {"eV": 3.34, "percent_on_the_guest": 52}, "lowest_empty_orbital": {"eV": 5.57, "percent_on_the_guest": 26}}, "-2": {"nearest_atoms_Å": {"O": [1.97, 1.99, 2.02, 2.13, 2.13, 2.15]}, "guest_off_its_site_Å": 0.13, "largest_move_of_a_host_atom_Å": 0.13, "the_cell's_moment_μB": 3, "moment_on_the_guest_μB": 2.09, "highest_filled_orbital": {"eV": 3.69, "percent_on_the_guest": 54}, "lowest_empty_orbital": {"eV": 5.76, "percent_on_the_guest": 1}}, "-3": {"nearest_atoms_Å": {"O": [1.98, 2.01, 2.06, 2.07, 2.12, 2.13]}, "guest_off_its_site_Å": 0.28, "largest_move_of_a_host_atom_Å": 0.28, "the_cell's_moment_μB": 2, "moment_on_the_guest_μB": 1.66, "highest_filled_orbital": {"eV": 3.79, "percent_on_the_guest": 20}, "lowest_empty_orbital": {"eV": 5.76, "percent_on_the_guest": 0}}}}}, "structure": {"host": {"relaxed_in": "r²SCAN", "relaxed_by": "our DFT code", "cell": {"a": 12.823, "b": 4.867, "c": 5.535, "beta": 103.8}, "sites": [["Ta", "8f", 0.1403, 0.2463, 0.2657], ["O", "4e", 0, 0.1033, 0.25], ["O", "8f", 0.1103, 0.4453, 0.9752], ["O", "8f", 0.2049, 0.0705, 0.6276]], "starting_structure": "a calculated one from the Open Quantum Materials Database"}, "defect_in_r²SCAN": {"supercell_vectors_Å": [[6.411, -7.301, 0.028], [-7.755, -2.434, 5.341], [-5.068, -7.301, -5.397]], "the_16_nearest_atoms_from_the_guest_by_charge_Å": {"+1": [["O", 0.01, 0.94, -1.5], ["O", -1.71, -0.66, -0.1], ["O", 0.97, -1.49, -0.7], ["O", -0.63, 1.45, 1.11], ["O", 1.82, 0.86, 0.55], ["O", 0.34, -0.86, 1.89], ["Ta", 2.2, 0.02, 2.51], ["O", -1.11, -1.7, -2.79], ["O", -2.87, 1.49, -1.32], ["O", 2.86, -1.47, 1.4], ["O", 1.01, 3.3, -0.75], ["Ta", -3.58, 0.01, -0.2], ["O", -0.67, -3.38, 1.11], ["O", 2.49, 1.56, -2.11], ["Ta", -0.67, -2.4, 2.67], ["Ta", 0.67, -2.41, -2.73]], "0": [["O", 0.0, 0.91, -1.52], ["O", -1.79, -0.71, -0.08], ["O", -0.71, 1.46, 1.1], ["O", 0.98, -1.6, -0.76], ["O", 1.82, 0.86, 0.56], ["O", 0.31, -0.87, 1.88], ["Ta", 2.17, 0.01, 2.5], ["O", -1.14, -1.71, -2.8], ["O", 2.83, -1.49, 1.39], ["O", 0.98, 3.29, -0.76], ["O", -2.91, 1.46, -1.32], ["Ta", -3.56, -0.05, -0.2], ["O", 2.47, 1.55, -2.12], ["O", -0.71, -3.4, 1.09], ["Ta", -0.69, -2.43, 2.66], ["Ta", 0.63, -2.41, -2.69]], "-1": [["O", 0.0, 0.92, -1.6], ["O", -1.81, -0.68, -0.14], ["O", -0.71, 1.46, 1.09], ["O", 1.01, -1.59, -0.79], ["O", 1.84, 0.87, 0.53], ["O", 0.32, -0.89, 1.89], ["Ta", 2.15, 0.01, 2.47], ["O", 2.83, -1.49, 1.36], ["O", -1.15, -1.71, -2.83], ["O", 0.98, 3.3, -0.77], ["O", -2.93, 1.47, -1.36], ["Ta", -3.57, -0.06, -0.24], ["O", 2.49, 1.55, -2.16], ["Ta", -0.71, -2.42, 2.63], ["O", -0.73, -3.41, 1.07], ["Ta", 0.62, -2.4, -2.69]], "-2": [["O", -0.03, 0.99, -1.67], ["O", -0.73, 1.5, 1.06], ["O", -1.85, -0.68, -0.21], ["O", 1.02, -1.59, -0.88], ["O", 1.83, 0.92, 0.47], ["O", 0.3, -0.88, 1.92], ["Ta", 2.11, 0.03, 2.41], ["O", 2.8, -1.45, 1.29], ["O", -1.17, -1.67, -2.88], ["O", 0.97, 3.33, -0.82], ["Ta", -3.57, -0.03, -0.31], ["O", -2.95, 1.51, -1.41], ["O", -0.75, -3.38, 1.02], ["Ta", -0.74, -2.41, 2.59], ["Ta", -0.76, 2.48, 2.59], ["Ta", 0.57, 2.4, -2.73]], "-3": [["O", -0.8, 1.51, 0.97], ["O", -0.11, 0.99, -1.72], ["O", -1.91, -0.67, -0.27], ["O", 1.78, 0.99, 0.21], ["O", 0.9, -1.59, -0.98], ["O", 0.08, -0.95, 1.89], ["Ta", 1.83, 0.05, 2.1], ["O", 2.66, -1.48, 1.14], ["O", 0.97, 1.61, 3.03], ["O", 0.88, 3.36, -0.95], ["Ta", -0.92, -2.49, 2.48], ["O", -1.27, -1.65, -2.98], ["O", -0.9, -3.42, 0.89], ["Ta", -3.62, -0.05, -0.44], ["Ta", -0.89, 2.51, 2.5], ["Ta", 2.7, -2.46, -0.43]]}}}, "notes": {"on all the methods": ["Charges from +1 to −5 were calculated, in a supercell of 70 atoms whose images lie 9.7 Å apart. There, at one mean-value k-point, away from Γ, VASP relaxed 84 defect structures with PBEsol, and then, with r²SCAN, the best at each charge that the defect held. A relaxation stops, often at its first step in the second functional, once it is predicted to gain under 4 meV more in the first or 8 meV in the second (16 after its first step), and that gain is counted. One that runs out of steps may have up to 50 meV left. The size correction (after Kumagai and Oba) uses a static permittivity of 20 to 47 by axis. Of the structures in PBEsol, 20 began from random distortions, at charges of +1, 0, −1, −2 and −3. Where PBEsol left other forms near the best there, the lowest few were relaxed in r²SCAN too. Last, four in PBEsol began from the best structure of a nearby charge. That stage found no clearly lower state that is counted.", "Only the nearest neighbours are listed, so longer bonds may be left out.", "Every value leaves out spin–orbit coupling, which in r²SCAN narrows the host's gap by 0.03 eV (1%). It is strong in the 5d shell of W, so any level or spin that involves that shell is less sure.", "The host was relaxed with its symmetry kept. On a coarser k-mesh that both codes took, VASP's gap with the supercell's PAW files differs from our DFT code's in HSE06 by −0.093 eV (−2.0%), and in DD-RSH-CAM by −0.162 eV (−2.9%). The conduction-band bottom is set by our DFT code's gap, so depths below it from VASP's cells would change by as much against VASP's own.", "DD-RSH-CAM's share of exact exchange comes from the electronic permittivity in r²SCAN, and wasn't made self-consistent. Fitted to the screening in the random-phase approximation on r²SCAN's bands, its inverse range is 1.43 Å⁻¹.", "The search can still miss a lower structure. In 91 settled defects of a random sample, twelve further random starting structures at each charge that they held lowered the least energy at some Fermi level by over 0.1 eV in 11, in r²SCAN's first supercell. The median of those falls was 0.4 eV (17% of the gap), and the largest 1.9 eV. Counting unstable charges too, 27 of 424 states fell by over 0.1 eV. This record's values include no such further random structures.", "To scale any error here, 0.1 eV is 2.1% of this crystal's gap in HSE06. The tests and other runs of ours that the methods' notes cite mostly used earlier builds of the programs."], "on r²SCAN": ["Aligned by the mean electrostatic potential, HSE06's valence-band top lies 0.72 eV below r²SCAN's, and its conduction-band bottom 0.39 eV above r²SCAN's, whose gap is 3.63 eV with the supercell's settings. Unless it is said below, a deep level stays put while those edges move, so its depth changes by that edge's shift.", "With r²SCAN, VASP also relaxed the states that are stable or nearly so in a larger supercell, of 168 atoms whose images lie 12.8 Å apart, and corrected them likewise. That changed their energies by +0.02 eV at +1, +0.02 eV at 0, +0.05 eV at −1, +0.11 eV at −2 and +0.23 eV at −3. The results include those changes, while the structures and the relaxation that follows a capture are the first cell's. Any other charge takes the change of the nearest one that was repeated. Counting from the valence-band top, the first cell alone gave (+1/0) at 3.63 eV; (0/−1) at 4.00 eV; (−1/−2) at 4.18 eV; (−2/−3) at 4.42 eV. A still larger cell might move (−2/−3) by up to as much again, either way.", "At a charge of +1, it has 6 O at 1.77 to 2.11 Å, where Ta had 6 O at 1.84 to 2.15 Å. At a charge of 0, with one unpaired electron and 70% of the atoms' spin on one W, it has 6 O at 1.77 to 2.10 Å, where Ta had 6 O at 1.84 to 2.15 Å. At a charge of −1, with two unpaired electrons and 66% of the atoms' spin on one W, it has 6 O at 1.85 to 2.12 Å, where Ta had 6 O at 1.84 to 2.15 Å. At a charge of −2, with three unpaired electrons and 65% of the atoms' spin on one W, it has 6 O at 1.94 to 2.13 Å, where Ta had 6 O at 1.84 to 2.15 Å. At a charge of −3, with two unpaired electrons and 64% of the atoms' spin on one W, it has 6 O at 1.97 to 2.12 Å, where Ta had 6 O at 1.84 to 2.15 Å, and lies 0.3 Å off the site.", "At a charge of 0 the defect can capture a hole from the valence-band top, which frees 3.64 eV. The atoms then move, by 1.7 amu^½ Å in mass-weighted distance, and give 0.82 eV to phonons, so the emission peaks at 2.82 eV. Of that relaxation, 0.34 eV is the correction for the cell's size, mostly for the ions' polarisation beyond it. The motion and its forces are only those within the cell. By the forces that set off that motion, the phonons' mean energy is 89 meV, and so the Huang–Rhys factor is 9.1. That makes the band 0.64 eV wide at half its height in the cold, and 0.66 eV at 300 K. The two states' parabolas cross 2.4 eV up, which is the classical barrier to capture without light. Any error in HSE06's gap passes into these energies. Stiff modes rule the phonons' mean energy, so the Huang–Rhys factor is a lower bound. This isn't the light of a transition within W's own d or f shells, which wasn't calculated. The hole is taken from its band's edge, though by this method it first traps itself in this crystal, by 0.50 eV, which would lower the zero-phonon line by as much. In our tests of an earlier version of this method in GaN, emission peaks were 0.15 to 0.9 eV too low, or 4 to 26% of its gap.", "Where W has a partly filled d or f shell, its levels are less sure, since r²SCAN misplaces such a shell. That near the conduction-band bottom, and at so high a charge, (−2/−3) may not lie in the gap at all, given the error of the correction for the cell's size.", "O₂ is taken as no richer than at 1000 K and 1 bar, and all else is at 0 K. With the Fermi level less than 2.94 eV above the valence-band top, or less than 0.26 eV below the conduction-band bottom, its energy is below zero, so it would form until it had pushed the Fermi level back.", "The level (−2/−3) lies inside r²SCAN's own conduction band, and would leave the gap if it moved with that edge to HSE06's. The charge −1 is stable by only 0.10 eV, which is within this method's error, so it may not be stable at all. In such a compound of Ta, HSE06's gap may be too wide as well as too narrow, and the levels' depths err with it. The edges' error also passes into the formation energies of charged states, and of those with a shallow or localised carrier.", "The chemical potentials rest on energies at 0 K in r²SCAN, by our DFT code, of the elements, the host and any competing phases, each relaxed within its symmetry and searched for lower magnetic states in small cells. Those phases were picked from lists of known and predicted crystals by earlier calculations and learned potentials' estimates, so one may have been missed. Unmeasured cells that seem to be only the host with a little of the guest weren't counted.", "The potentials depend on a compound of which our lists have no measured structure. If it isn't really so stable, the defect would usually cost less."], "on HSE06": ["Our DFT code then relaxed the perfect cell and six of the defect's structures in HSE06, on the same lattice. The perfect cell's atoms moved by up to 0.04 Å, which gained 0.10 eV, and the defect's structures were given the same moves beforehand. The valence-band top and the gap of 4.75 eV are HSE06's by our DFT code for the crystal's own cell, whose atoms were relaxed likewise, but on a k-mesh and with its symmetry kept. That widened the gap by 0.01 eV.", "At each structure's end our DFT code searched for a lower electronic state, with the net spin free. The atoms were held in that search, so it can miss a state that is lower only once they have moved. For the states that count it found none more than 0.03 eV lower.", "With r²SCAN, VASP also relaxed the states that are stable or nearly so in a larger supercell, of 168 atoms whose images lie 12.8 Å apart, and corrected them likewise. That changed their energies by +0.02 eV at +1, +0.02 eV at 0, +0.05 eV at −1, +0.11 eV at −2 and +0.23 eV at −3. HSE06 wasn't run in that cell, and its energies at those charges are given the same changes. A still larger cell might move a level by up to as much again, either way. Any other charge takes the change of the nearest one that was repeated.", "As the Fermi level rises through the gap, the defect's charge goes from +1 to 0, then −1, then −2, then −3. (+1/0) lies 3.67 eV above the valence-band top and 1.08 eV below the conduction-band bottom. (0/−1) lies 4.14 eV above the valence-band top and 0.61 eV below the conduction-band bottom. (−1/−2) lies 4.37 eV above the valence-band top and 0.38 eV below the conduction-band bottom. (−2/−3) lies 4.66 eV above the valence-band top and 0.09 eV below the conduction-band bottom.", "Counting from the valence-band top, the study from r²SCAN's energies, in HSE06's gap of 4.74 eV on r²SCAN's structure, has (+1/0) at 3.64 eV; (0/−1) at 4.03 eV; (−1/−2) at 4.24 eV; (−2/−3) at 4.55 eV.", "At a charge of +1, it has 6 O at 1.75 to 2.10 Å, where Ta had 6 O at 1.83 to 2.15 Å. At a charge of 0, with one unpaired electron and 68% of the atoms' spin on one W, it has 6 O at 1.76 to 2.10 Å, where Ta had 6 O at 1.83 to 2.15 Å. At a charge of −1, with two unpaired electrons and 68% of the atoms' spin on one W, it has 6 O at 1.87 to 2.12 Å, where Ta had 6 O at 1.83 to 2.15 Å. At a charge of −2, with three unpaired electrons and 65% of the atoms' spin on one W, it has 6 O at 1.96 to 2.14 Å, where Ta had 6 O at 1.83 to 2.15 Å. At a charge of −3, with two unpaired electrons and 64% of the atoms' spin on one W, it has 6 O at 1.98 to 2.11 Å, where Ta had 6 O at 1.83 to 2.15 Å, and lies 0.3 Å off the site.", "The defect's own relaxation in HSE06 gained 0.01 eV at +1, 0.01 eV at 0, 0.06 eV at −1, 0.05 eV at −2 and 0.06 eV at −3.", "At a charge of 0 the defect can capture a hole from the valence-band top, which frees 3.67 eV. The atoms then move, by 1.9 amu^½ Å in mass-weighted distance, and give 0.97 eV to phonons, so the emission peaks at 2.70 eV. Of that relaxation, 0.36 eV is the correction for the cell's size, mostly for the ions' polarisation beyond it. The motion and its forces are only those within the cell. By the forces that set off that motion, the phonons' mean energy is 91 meV, and so the Huang–Rhys factor is 11. That makes the band 0.70 eV wide at half its height in the cold, and 0.72 eV at 300 K. The two states' parabolas cross 1.9 eV up, which is the classical barrier to capture without light. Any error in HSE06's gap passes into these energies. Stiff modes rule the phonons' mean energy, so the Huang–Rhys factor is a lower bound. This isn't the light of a transition within W's own d or f shells, which wasn't calculated. This hybrid's light, as it's calculated here, wasn't checked against measurement.", "Where W has a partly filled d or f shell, its levels are less sure, since its starting structures and spins come from semilocal functionals, and a hybrid too can misplace such a shell. That near the conduction-band bottom, and at so high a charge, (−2/−3) may not lie in the gap at all, given the error of the correction for the cell's size.", "The charge −1 is stable by only 0.12 eV, which is within this method's error, so it may not be stable at all. In such a compound of Ta, HSE06's gap may be too wide as well as too narrow, and the levels' depths err with it."], "on DD-RSH-CAM": ["Our DFT code then relaxed the perfect cell and six of the defect's structures in DD-RSH-CAM, on the same lattice. The perfect cell's atoms moved by up to 0.07 Å, which gained 0.39 eV, and the defect's structures were given the same moves beforehand. The valence-band top and the gap of 5.64 eV are DD-RSH-CAM's by our DFT code for the crystal's own cell, whose atoms were relaxed likewise, but on a k-mesh and with its symmetry kept. That widened the gap by 0.02 eV. DD-RSH-CAM's share of exact exchange falls from 100% at short range to 19% at long range, which is the inverse of the crystal's electronic permittivity, and is half way between at 0.3 Å. Where a band edge is made of d levels whose shell isn't full, DD-RSH-CAM's gap can be far too wide: by 1 to 3 eV in the monoxides from MnO to NiO (Liu et al., 2020, J. Phys.: Condens. Matter 32, 015502). In our tests it is 0.7 eV too wide in TiO₂, whose shell is empty, and in LiCoO₂, whose cobalt has no moment, it is 6.5 eV where HSE06 gives 4.2.", "At each structure's end our DFT code searched for a lower electronic state, with the net spin free. The atoms were held in that search, so it can miss a state that is lower only once they have moved. For the states that count it found none more than 0.03 eV lower.", "With r²SCAN, VASP also relaxed the states that are stable or nearly so in a larger supercell, of 168 atoms whose images lie 12.8 Å apart, and corrected them likewise. That changed their energies by +0.02 eV at +1, +0.02 eV at 0, +0.05 eV at −1, +0.11 eV at −2 and +0.23 eV at −3. DD-RSH-CAM wasn't run in that cell, and its energies at those charges are given the same changes. A still larger cell might move a level by up to as much again, either way. Any other charge takes the change of the nearest one that was repeated.", "As the Fermi level rises through the gap, the defect's charge goes from +1 to 0, then −1, then −2, then −3. (+1/0) lies 4.14 eV above the valence-band top and 1.50 eV below the conduction-band bottom. (0/−1) lies 4.65 eV above the valence-band top and 1.00 eV below the conduction-band bottom. (−1/−2) lies 4.90 eV above the valence-band top and 0.75 eV below the conduction-band bottom. (−2/−3) lies 5.34 eV above the valence-band top and 0.30 eV below the conduction-band bottom.", "Counting from the valence-band top, the study from r²SCAN's energies, in HSE06's gap of 4.7 eV, has (+1/0) at 3.64 eV; (0/−1) at 4.03 eV; (−1/−2) at 4.24 eV; (−2/−3) at 4.55 eV. That puts (+1/0) 1.10 eV, (0/−1) 0.71 eV, (−1/−2) 0.50 eV and (−2/−3) 0.19 eV below HSE06's conduction-band bottom.", "At a charge of +1, it has 6 O at 1.74 to 2.09 Å, where Ta had 6 O at 1.82 to 2.14 Å. At a charge of 0, with one unpaired electron and 70% of the atoms' spin on one W, it has 6 O at 1.75 to 2.10 Å, where Ta had 6 O at 1.82 to 2.14 Å. At a charge of −1, with two unpaired electrons and 72% of the atoms' spin on one W, it has 6 O at 1.87 to 2.12 Å, where Ta had 6 O at 1.82 to 2.14 Å. At a charge of −2, with three unpaired electrons and 70% of the atoms' spin on one W, it has 6 O at 1.97 to 2.15 Å, where Ta had 6 O at 1.82 to 2.14 Å. At a charge of −3, with two unpaired electrons and 66% of the atoms' spin on one W, it has 6 O at 1.98 to 2.13 Å, where Ta had 6 O at 1.82 to 2.14 Å, and lies 0.3 Å off the site.", "The defect's own relaxation in DD-RSH-CAM gained 0.02 eV at +1, 0.02 eV at 0, 0.11 eV at −1, 0.12 eV at −2 and 0.13 eV at −3.", "At a charge of 0 the defect can capture a hole from the valence-band top, which frees 4.14 eV. The atoms then move, by 1.9 amu^½ Å in mass-weighted distance, and give 1.09 eV to phonons, so the emission peaks at 3.05 eV. Of that relaxation, 0.38 eV is the correction for the cell's size, mostly for the ions' polarisation beyond it. The motion and its forces are only those within the cell. By the forces that set off that motion, the phonons' mean energy is 93 meV, and so the Huang–Rhys factor is 12. That makes the band 0.75 eV wide at half its height in the cold, and 0.77 eV at 300 K. The two states' parabolas cross 2.1 eV up, which is the classical barrier to capture without light. Any error in DD-RSH-CAM's gap passes into these energies. Stiff modes rule the phonons' mean energy, so the Huang–Rhys factor is a lower bound. This isn't the light of a transition within W's own d or f shells, which wasn't calculated. This hybrid's light, as it's calculated here, wasn't checked against measurement.", "Where W has a partly filled d or f shell, its levels are less sure, since its starting structures and spins come from semilocal functionals, and a hybrid too can misplace such a shell."]}, "run_times": ["HSE06 single point, with a search for lower states, in our DFT code, 2 runs (70 atoms): 333 to 444 s each on 8 vCPUs (AMD EPYC, Intel Xeon).", "HSE06 relaxation, with a search for lower states, in our DFT code (70 atoms): 16 s on one H200.", "HSE06 band edges of the host in our DFT code (14 atoms): 24 s on 16 vCPUs (AMD EPYC).", "HSE06 relaxation of the host's own cell in our DFT code (14 atoms): 191 s on 8 vCPUs (Intel Xeon).", "HSE06 band edges of the host in our DFT code (14 atoms): 157 s on 8 vCPUs (Intel Xeon).", "HSE06 relaxation, with a search for lower states, in our DFT code, 6 runs (70 atoms): 1,712 to 2,874 s each on 8 vCPUs (Intel Xeon).", "DD-RSH-CAM single point, with a search for lower states, in our DFT code, 2 runs (70 atoms): 407 to 620 s each on 8 vCPUs (AMD EPYC, Intel Xeon).", "DD-RSH-CAM relaxation, with a search for lower states, in our DFT code, 7 runs (70 atoms): 625 to 4,837 s each on 8 vCPUs (AMD EPYC, Intel Xeon).", "DD-RSH-CAM band edges of the host in our DFT code (14 atoms): 86 s on 16 vCPUs (AMD EPYC).", "DD-RSH-CAM relaxation of the host's own cell in our DFT code (14 atoms): 487 s on 8 vCPUs (Intel Xeon).", "DD-RSH-CAM band edges of the host in our DFT code (14 atoms): 159 s on 8 vCPUs (AMD EPYC).", "HSE06 single point of a reference in our DFT code, 2 runs (1 atoms): 19 to 27 s each on 8 vCPUs (AMD EPYC).", "r²SCAN single point, with a search for lower states, in our DFT code, 6 runs (70 atoms): 41 to 258 s each on 8 vCPUs (AMD EPYC, Intel Xeon).", "r²SCAN single point of a reference in our DFT code, 2 runs (1 atoms): 4 s each on 8 vCPUs (AMD EPYC).", "G₀W₀ of the host in our DFT code (14 atoms): 18 s on 16 vCPUs (AMD EPYC).", "G₀W₀ of a doped supercell in our DFT code (70 atoms): 79 s on 16 vCPUs (Intel Xeon)."]}